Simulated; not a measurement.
{"formula": "Ta3WTe2S6", "space_group": "Imm2", "property": "electric field gradients and quadrupole couplings", "method": {"name": "r²SCAN+rVV10", "program": "dft", "known_error": "In our tests on 74 crystals, 83 quadrupole couplings of various elements lay typically 10% from the measured ones, and within 25% four times in five, though small ones can be far off."}, "notes": ["The gradients are for atoms at rest. Vzz is the tensor's principal value of largest size. A coupling is the size of eQVzz/h, for the isotope's tabulated quadrupole moment Q (Stone, IAEA, INDC(NDS)-0833, 2021). A site's number counts its element's sites in the structure's order.", "Spin–orbit coupling is left out, which can move the gradients at and beside Ta, W and Te. In our tests it moved some heavy elements' by next to nothing, and Bi's in Bi₂Se₃ by over half.", "We haven't compared a gradient at W with measurement, so the known error doesn't cover it."], "caution": "Some of these results are doubtful; see the notes after them.", "values": {"sites": {"Ta1": {"Vzz_1e21_V_per_m2": -13.1, "asymmetry": 0.37, "isotope": "181Ta", "quadrupole_coupling_size_MHz": 1005, "highest_NQR_line_MHz": 212}, "Ta2": {"Vzz_1e21_V_per_m2": -17.3, "asymmetry": 0.28, "isotope": "181Ta", "quadrupole_coupling_size_MHz": 1326, "highest_NQR_line_MHz": 282}, "W": {"Vzz_1e21_V_per_m2": -14.2, "asymmetry": 0.16}, "Te": {"Vzz_1e21_V_per_m2": 30.8, "asymmetry": 0.14}, "S1": {"Vzz_1e21_V_per_m2": -5.63, "asymmetry": 0.54, "Vzz_axis": "at 61° to its shortest bond (to W)", "isotope": "33S", "quadrupole_coupling_size_MHz": 9.44, "highest_NQR_line_MHz": 4.95}, "S2": {"Vzz_1e21_V_per_m2": -2.63, "asymmetry": 0.68, "Vzz_axis": "at 56° to its shortest bond (to Ta)", "isotope": "33S", "quadrupole_coupling_size_MHz": 4.42, "highest_NQR_line_MHz": 2.37}, "S3": {"Vzz_1e21_V_per_m2": 4.13, "asymmetry": 0.89, "Vzz_axis": "at 25° to its shortest bond (to W)", "isotope": "33S", "quadrupole_coupling_size_MHz": 6.93, "highest_NQR_line_MHz": 3.9}}}, "structure": {"cell": {"a": 3.321, "b": 26.347, "c": 5.83}, "sites": [["Ta", "2a", 0, 0, 0], ["Ta", "4d", 0, 0.2506, 0.0037], ["W", "2b", 0, 0.5, 0.0064], ["Te", "4d", 0, 0.3272, 0.6748], ["S", "4d", 0, 0.0568, 0.3413], ["S", "4d", 0, 0.1941, 0.6704], ["S", "4d", 0, 0.4418, 0.3312]], "relaxed_in": "r²SCAN+rVV10", "starting_structure": "a calculated one, made by putting other elements into a structure from the Materials Project or the Crystallography Open Database and relaxing it with the learned potential PET-OMat"}, "ground_state": {"method": "r²SCAN+rVV10", "program": "dft", "energy_above_hull_meV_per_atom": 74, "magnetic_order": "none"}, "notes_on_the_results": {"notes": ["By Löwdin's projections, S1's p orbital along the axis of Vzz holds 1.58 electrons, and the two across it 1.43 each on average; S2's p orbital along the axis of Vzz holds 1.55 electrons, and the two across it 1.45 each on average; S3's p orbital along the axis of Vzz holds 1.42 electrons, and the two across it 1.52 each on average. These counts move charge from anions to cations, so they compare only between sites with like neighbours, and to about 0.03 electron. In our tests an imbalance of under 0.2 electron followed the gradient poorly.", "At Ta1, Ta2, W and Te, a coarser mesh of k-points may change the gradient by up to a quarter, or by 0.04 × 10²¹ V/m² where it is small.", "Where the asymmetry is near 1, Vzz's sign and axis say little."]}, "run_times": {"this_property": ["r²SCAN+rVV10 single point with electric field gradients, 2 runs (12 atoms): 26 s (405 k-points) and 34 s (720 k-points) on 16 vCPUs.", "r²SCAN+rVV10 single point (12 atoms, 405 k-points, spin-polarised): 76 s on 16 vCPUs (AMD EPYC).", "Together these used 36 vCPU-minutes."]}}